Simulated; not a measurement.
{"formula": "RbPb2Cl5", "space_group": "P2_1/c", "property": "an insulator's quasiparticle gap, as photoemission measures it", "method": {"name": "G₀W₀, starting from the crystal as relaxed in r²SCAN+rVV10", "program": "dft", "settings": {"start": "PBE"}, "as_run": ["G₀W₀ from PBE, by the DFT code, on the structure that r²SCAN+rVV10 relaxed in the DFT code, with the screening's full dependence on frequency and without spin–orbit coupling or phonons."], "by_quantity": ["band gap, least direct gap: G₀W₀ from PBE"], "in_general": "One step of many-body perturbation theory corrects a starting functional's band edges for screened exchange and correlation. Excitons, phonons and spin–orbit coupling, which usually lower absorption edges, are left out. Started from r²SCAN it averaged 0.1 eV above 24 simple solids' measured gaps, and started from HSE06 0.3, scattering by 0.2. From r²SCAN, shallow filled d levels left gaps too narrow, by 1.4 eV in CuCl and 0.5 in ZnO, probably partly because our basis is incomplete. The DFT code calculates the quasiparticle levels. Our own scripts extrapolate them in plane waves and k-points, interpolate the corrections onto the crystal's denser bands, and for heavy atoms may estimate spin–orbit coupling from its effect in r²SCAN.", "caveats": ["One step of GW depends on its start. From PBE it usually leaves gaps too narrow, most with shallow filled d levels, or where it more than doubles PBE's gap."]}, "notes": ["G₀W₀ from PBE, by the DFT code, on the structure that r²SCAN+rVV10 relaxed in the DFT code, with the screening's full dependence on frequency and without spin–orbit coupling or phonons."], "values": {"band_gap_by_G₀W₀_from_PBE_in_eV": 5.33, "least_direct_gap_by_G₀W₀_from_PBE_in_eV": 5.48, "excess_of_the_least_direct_gap_over_the_band_gap_by_G₀W₀_from_PBE_in_eV": 0.15}, "structure": {"cell": {"a": 8.969, "b": 7.933, "c": 12.452, "beta": 90.12}, "sites": [["Rb", "4e", 0.0097, 0.0602, 0.3322], ["Pb", "4e", 0.2485, 0.566, 0.4935], ["Pb", "4e", 0.4941, -0.0138, 0.6748], ["Cl", "4e", 0.0414, 0.1808, 0.0753], ["Cl", "4e", 0.2768, 0.152, 0.8102], ["Cl", "4e", 0.2712, 0.6859, 0.7212], ["Cl", "4e", 0.2825, 0.5418, 0.9985], ["Cl", "4e", 0.4569, 0.1676, 0.0966]], "relaxed_in": "r²SCAN+rVV10", "starting_structure": "a guess, made by putting other elements into another crystal's structure, and relaxing or resizing it with learned potentials"}, "notes_on_the_results": {"notes": ["Band gap by G₀W₀: 5.33 eV, indirect, from Γ to the zone-boundary point k = (0, 0.5, 0.5). The least direct gap is 5.48 eV, at a point near k = (0.1, 0.28, 0.19). Here k is in the reciprocal axes of the conventional cell.", "In PBE, G₀W₀'s two edge states lie 3.63 eV apart. With bare exact exchange in place of PBE's exchange and correlation they would lie 10.7 eV apart, so screening takes back 5.3 eV. The quasiparticles' weights Z are 0.77 at the top and 0.81 at the bottom.", "Convergence: 8 k-points, with the screening and the empty bands cut off at 100 eV, give an unconverged 5.05 eV. Extrapolating the mesh, from 4 and 8 points, changes that by −0.01 eV. Extrapolating the basis, by runs with harder PAW files and cutoffs of up to 260 eV on a coarser mesh, and by a remainder that is fitted to higher cutoffs in small cells, changes it by +0.29 eV. The numerical error is about ±0.07 eV, mostly from the basis.", "Spin–orbit coupling narrows r²SCAN's gap by 0.64 eV."], "on_the_method": {"caveats": ["The numerical error is about ±0.07 eV, mostly from the basis."], "uncertainty_of_the_calculation": {"band gap": "0.07 eV"}}}, "run_times": {"this_calculation": ["G₀W₀@PBE quasiparticle energies with their ground state, 2 runs (32 atoms): 2.8 min (1 k-point, 2,341 bands, 105 eV screening cutoff) and 13 min (4 k-points, 2,156 bands, 100 eV screening cutoff) on 16 vCPUs (AMD EPYC).", "G₀W₀@PBE quasiparticle energies with their ground state, 3 runs (32 atoms): from 6.5 min (1 k-point, 4,440 bands, 165 eV screening cutoff) to 56 min (1 k-point, 8,610 bands, 260 eV screening cutoff) on 60 vCPUs (AMD EPYC), summing to 77 min.", "G₀W₀@PBE quasiparticle energies with their ground state (32 atoms, 1 k-point, 2,156 bands, 100 eV screening cutoff): 21 min on 4 vCPUs (AMD EPYC).", "r²SCAN+rVV10 single point with band energies (32 atoms, 12 k-points, bands at 1 k-point): 22 s on 16 vCPUs (Intel Xeon).", "r²SCAN single point (32 atoms, 12 k-points): 28 s on 4 vCPUs (AMD EPYC).", "r²SCAN single point (32 atoms, 48 k-points): 59 s on 16 vCPUs (Intel Xeon).", "r²SCAN single point with band energies, 6 runs (32 atoms, 12 k-points): from 7 s (bands at 3 k-points) to 47 s (bands at 30 k-points) on 16 vCPUs, summing to 1.9 min.", "r²SCAN+SOC single point with band energies (32 atoms, 12 k-points, with a search for the band edges over many further k-points): 66 s on 16 vCPUs (AMD EPYC).", "Together these used 84 vCPU-hours."]}}